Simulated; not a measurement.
{"formula": "LiH2PO4", "space_group": "Pna2_1", "property": "band gap", "method": {"name": "HSE06, without phonons or spin–orbit coupling, but for the values that name the coupling", "program": "dft"}, "structure": {"cell": {"a": 6.249, "b": 7.606, "c": 6.862}, "sites": [["Li", "4a", 0.0128, 0.2299, 0], ["H", "4a", -0.0217, 0.1055, 0.5627], ["H", "4a", 0.0452, 0.6415, 0.8859], ["P", "4a", 0.2022, 0.571, 0.1732], ["O", "4a", 0.0667, 0.4087, 0.1936], ["O", "4a", 0.0695, 0.004, 0.5994], ["O", "4a", 0.1154, 0.6951, 0.0057], ["O", "4a", 0.2293, 0.6854, 0.3495]], "relaxed_in": "r²SCAN", "starting_structure": "a measured one from the Crystallography Open Database"}, "values": {"band_gap_eV": 7.55, "gap_type": "direct", "valence_top_at": "Γ", "conduction_bottom_at": "Γ", "least_direct_gap_eV": 7.55, "band_gap_with_spin_orbit_eV": 7.55}, "ground_state": {"method": "r²SCAN", "program": "dft", "energy_above_hull_meV_per_atom": 0, "band_gap_eV": 6.35, "magnetic_order": "none"}, "notes_on_the_results": {"notes": ["Spin–orbit coupling doesn't change the gap in r²SCAN on this structure, and so is taken not to change HSE06's."], "on_the_method": {"known_error": "In our tests on 19 crystals other than halides to which it gave over 6 eV, HSE06 missed the measured gap, mostly an edge of absorption, by 0.65 eV on average, and was usually too narrow."}}, "run_times": {"this_property": ["HSE06 single point with band energies (32 atoms, 3×3×3 k-mesh, bands at 7 k-points): 28 s on 16 vCPUs (AMD EPYC).", "r²SCAN+SOC single point with band energies (32 atoms, 36 k-points, with a search for the band edges over many further k-points): 92 s on 16 vCPUs (AMD EPYC).", "Together these used 32 vCPU-minutes.", "Of these, the runs added for a study of the band edges with spin–orbit coupling (methods run: r²SCAN+SOC) used 25 vCPU-minutes.", "A calculation may also rest on runs that weren't added for it."]}}